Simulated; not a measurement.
{"formula": "MoFeAs2", "space_group": "Pmc2_1", "property": "plasma frequency and Fermi velocity", "method": {"name": "r²SCAN", "program": "The DFT code and BoltzTraP2 26.3.1", "known_error": "In our tests on 28 metals, its plasma frequencies missed the measured ones by 13% in the median and were mostly too high, most of all in the magnets Fe and FeSn, at 1.7 and 2.6 times the measured."}, "notes": ["BoltzTraP2 interpolated the bands from 720 irreducible k-points. The sums over the Fermi surface are at 300 K, without spin–orbit coupling. The plasma frequency is Drude's, unscreened. All electrons are taken to have one mean free path λ, which isn't calculated. Correlations that make electrons heavier are left out.", "These are the figures of the magnetic order that is given, and can change much with that order.", "The remaining notes are on the crystal's structure and ground state.", "r²SCAN puts the magnetic metals Cr, Fe and Co too low in energy beside many of their compounds, so one that has been made can seem unstable, most of all where that element is among its competing phases.", "r²SCAN can give a metal moments that are too large, or that the real one lacks, and can choose the wrong order."], "values": {"plasma_frequency_eV": 2.57, "rms_fermi_velocity_1e5_m_per_s": 2.79, "resistivity_times_mean_free_path_1e-16_ohm_m2": 22.2, "lowest_plasma_frequency_eV": 1.58, "highest_plasma_frequency_eV": 2.95, "resistivity_times_mean_free_path_along_best_axis_1e-16_ohm_m2": 17.0, "resistivity_times_mean_free_path_along_worst_axis_1e-16_ohm_m2": 53.7, "spin_polarisation_of_current_percent": 11}, "structure": {"cell": {"a": 3.38, "b": 6.21, "c": 5.859}, "sites": [["Mo", "2a", 0, 0.0658, 0], ["Fe", "2b", 0.5, 0.4341, 0.0188], ["As", "2a", 0, 0.3321, 0.317], ["As", "2b", 0.5, 0.1851, 0.6967]], "relaxed_in": "r²SCAN", "starting_structure": "a calculated one from the Alexandria database"}, "ground_state": {"method": "r²SCAN", "program": "dft", "energy_above_hull_meV_per_atom": 70, "magnetic_order": "ferromagnetic"}, "notes_on_the_results": {"notes": ["The plasma frequency is 2.95 eV along c, 2.94 along a and 1.58 along b, with a root mean square of 2.57.", "The resistivity times λ is 17.0 × 10⁻¹⁶ Ω m² along c, 17.4 along a and 53.7 along b, with a harmonic mean of 22.2.", "The mean plasma frequency is 1.92 eV for the majority spin and 1.71 eV for the minority spin, which add in squares. In these sums the two spins have 0.22 and 0.28 states per eV and atom, with root-mean-square velocities of 3.12 and 2.49 × 10⁵ m/s. With one relaxation time, the current's spin polarisation is 11%, in favour of the majority spin."]}, "run_times": {"this_property": ["r²SCAN single point with band energies, 5 runs (8 atoms, 768 k-points, spin-polarised): from 21 s (bands at 117 k-points) to 1.7 min (bands at 720 k-points) on 16 vCPUs, summing to 3.8 min.", "BoltzTraP2, band interpolation and Boltzmann transport, 3 runs (8 atoms): from 5 s (10 bands, 117 irreducible k-points) to 8 s (11 bands, 720 irreducible k-points) on 4 vCPUs (AMD EPYC), summing to 18 s.", "Together these used 62 vCPU-minutes."]}}